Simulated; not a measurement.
{"material": "amorphous Ca₀.₅Si₀.₅O₀.₉₁N₀.₃₉ on GaN", "family": "amorphous insulators on GaN and silicon carbide", "design": {"channel": "GaN", "host": "Si", "guest": "Ca", "share": 0.5, "nitrogen": 0.3}, "what": "one periodic stack of amorphous Ca₀.₅Si₀.₅O₀.₉₁N₀.₃₉ and GaN(0001), with two interfaces", "formula": "Ca27Ga120H18N144O54Si27", "method": "Quenched from the melt with the learned potential PET-MAD, and partly relaxed in r²SCAN with the channel's inner planes held. The barriers use this stack's line-up, HSE06 edges for the channel, and dielectric-dependent PBE0 edges for the vibrating glass. The channel is two mirrored halves, whose backs are capped with hydrogen and face each other across a gap.", "check_against_measurements": {"summary": "Barriers for holes were compared with 18 photoemission values from three groups, mostly of simple oxides on GaN. A change of insulator within one group's values was 0.63 eV off, against 1.03 eV for predicting no change, but among the metal oxides alone it was hardly better than predicting no change. Barriers for electrons failed the same check (1.6 eV off, no better than no change), and oxynitrides, the interface's own dipole and the other properties are unchecked.", "properties": {"barrier for holes": {"bar": "missed, with an error in a change of 0.63 eV, where 0.5 was allowed and predicting no change gives 1.03", "least_change_taken_as_resolved": "0.65 eV"}}, "failed": {"barrier for electrons": "an error in a change of 1.63 eV, against a bar of 0.50 and 1.60 for predicting no change"}}, "known_limit": "Against 12 measured cases on GaN and SiC, ten of this method's conduction edges were within about 0.8 eV, as often high as low. MgO's was about 3 eV too low, and that of an oxide of Al and Ti 1.5 eV too high. So a change in the barrier for electrons between insulators was no better than predicting none.", "caveats": ["By our own rule, a cell is partly crystallised if its cations' strongest Bragg peak is over half a perfect crystal's. Glassy ones have 0.15 to 0.4 of it, and some lie between.", "The hybrid's gaps of these glasses can miss those of real films by about 2 eV either way. Silica's is 9.9 eV against a measured 8.9 (Afanas'ev and Stesmans, 2000), and MgO's barriers on GaN are 2.3 eV for holes and 0.1 for electrons, against a measured 1.2 and 2.8 (Supardan and colleagues, 2019)."], "against_photoemission": "This very pair wasn't compared. In the check's SiO₂ on GaN, the barrier for holes is within 0.1 eV of the median of 2 series of measurements (whose values span 1.2 eV). Nitrogen moves the valence edge, and this design may miss by another amount.", "quench_ps": 13.8, "partly_crystallised": false, "strongest_bragg_peak_of_the_cations": 0.123, "barriers_ev": {"electrons": 1.155, "holes": 1.078}, "r2scan_gap_at_one_k_point_ev": 1.225, "largest_force_left_ev_angstrom": 0.295, "structure_from_learned_potential": {"lattice_angstrom": [[9.567, 5.524, 0.0], [-9.567, 5.524, 0.0], [0.0, 0.0, 48.711]], "sites_fractional": [["Ga", 0.0064, 0.5048, 0.5668], ["Ga", 0.165, 0.8424, 0.579], ["Ga", 0.9987, 0.003, 0.577], ["Ga", 0.1715, 0.3356, 0.5762], ["Ga", 0.3379, 0.6663, 0.5796], ["Ga", 0.3334, 0.1669, 0.5712], ["Ga", 0.5007, 0.5025, 0.5715], ["Ga", 0.6777, 0.8374, 0.5793], ["Ga", 0.4997, 0.9972, 0.5804], ["Ga", 0.6573, 0.3245, 0.5756], ["Ga", 0.829, 0.6579, 0.5766], ["Ga", 0.8333, 0.1666, 0.5801], ["N", 0.1725, 0.6754, 0.5644], ["N", 0.3332, 0.9957, 0.5624], ["N", 0.1638, 0.167, 0.5625], ["N", 0.3308, 0.5021, 0.5614], ["N", 0.5038, 0.8328, 0.5654], ["N", 0.5009, 0.3354, 0.5602], ["N", 0.6713, 0.6701, 0.5624], ["N", 0.8368, 0.0062, 0.563], ["N", 0.667, 0.1615, 0.5636], ["N", 0.8317, 0.4928, 0.562], ["N", 0.9951, 0.8324, 0.5641], ["N", 0.0022, 0.3339, 0.5637], ["Ga", 0.1716, 0.6717, 0.5227], ["Ga", 0.3343, 0.9981, 0.5229], ["Ga", 0.1652, 0.1661, 0.5224], ["Ga", 0.3323, 0.5008, 0.5223], ["Ga", 0.5015, 0.8341, 0.5247], ["Ga", 0.5007, 0.3337, 0.5212], ["Ga", 0.6682, 0.6692, 0.5227], ["Ga", 0.8332, 0.0005, 0.5235], ["Ga", 0.6665, 0.1644, 0.5238], ["Ga", 0.8305, 0.4989, 0.5216], ["Ga", 0.9997, 0.8338, 0.5237], ["Ga", 0.9992, 0.3296, 0.5224], ["N", 0.0, 0.5, 0.5095], ["N", 0.1667, 0.8333, 0.5095], ["N", 0.0, 0.0, 0.5095], ["N", 0.1667, 0.3333, 0.5095], ["N", 0.3333, 0.6667, 0.5095], ["N", 0.3333, 0.1667, 0.5095], ["N", 0.5, 0.5, 0.5095], ["N", 0.6667, 0.8333, 0.5095], ["N", 0.5, 0.0, 0.5095], ["N", 0.6667, 0.3333, 0.5095], ["N", 0.8333, 0.6667, 0.5095], ["N", 0.8333, 0.1667, 0.5095], ["Ga", 0.0, 0.5, 0.4694], ["Ga", 0.1667, 0.8333, 0.4694], ["Ga", 0.0, 0.0, 0.4694], ["Ga", 0.1667, 0.3333, 0.4694], ["Ga", 0.3333, 0.6667, 0.4694], ["Ga", 0.3333, 0.1667, 0.4694], ["Ga", 0.5, 0.5, 0.4694], ["Ga", 0.6667, 0.8333, 0.4694], ["Ga", 0.5, 0.0, 0.4694], ["Ga", 0.6667, 0.3333, 0.4694], ["Ga", 0.8333, 0.6667, 0.4694], ["Ga", 0.8333, 0.1667, 0.4694], ["N", 0.1667, 0.6667, 0.4562], ["N", 0.3333, 1.0, 0.4562], ["N", 0.1667, 0.1667, 0.4562], ["N", 0.3333, 0.5, 0.4562], ["N", 0.5, 0.8333, 0.4562], ["N", 0.5, 0.3333, 0.4562], ["N", 0.6667, 0.6667, 0.4562], ["N", 0.8333, 1.0, 0.4562], ["N", 0.6667, 0.1667, 0.4562], ["N", 0.8333, 0.5, 0.4562], ["N", 0.0, 0.8333, 0.4562], ["N", 1.0, 0.3333, 0.4562], ["Ga", 0.1667, 0.6667, 0.416], ["Ga", 0.3333, 1.0, 0.416], ["Ga", 0.1667, 0.1667, 0.416], ["Ga", 0.3333, 0.5, 0.416], ["Ga", 0.5, 0.8333, 0.416], ["Ga", 0.5, 0.3333, 0.416], ["Ga", 0.6667, 0.6667, 0.416], ["Ga", 0.8333, 1.0, 0.416], ["Ga", 0.6667, 0.1667, 0.416], ["Ga", 0.8333, 0.5, 0.416], ["Ga", 0.0, 0.8333, 0.416], ["Ga", 1.0, 0.3333, 0.416], ["N", 0.0, 0.5, 0.4029], ["N", 0.1667, 0.8333, 0.4029], ["N", 0.0, 0.0, 0.4029], ["N", 0.1667, 0.3333, 0.4029], ["N", 0.3333, 0.6667, 0.4029], ["N", 0.3333, 0.1667, 0.4029], ["N", 0.5, 0.5, 0.4029], ["N", 0.6667, 0.8333, 0.4029], ["N", 0.5, 0.0, 0.4029], ["N", 0.6667, 0.3333, 0.4029], ["N", 0.8333, 0.6667, 0.4029], ["N", 0.8333, 0.1667, 0.4029], ["Ga", 0.0, 0.5, 0.3627], ["Ga", 0.1667, 0.8333, 0.3627], ["Ga", 0.0, 0.0, 0.3627], ["Ga", 0.1667, 0.3333, 0.3627], ["Ga", 0.3333, 0.6667, 0.3627], ["Ga", 0.3333, 0.1667, 0.3627], ["Ga", 0.5, 0.5, 0.3627], ["Ga", 0.6667, 0.8333, 0.3627], ["Ga", 0.5, 0.0, 0.3627], ["Ga", 0.6667, 0.3333, 0.3627], ["Ga", 0.8333, 0.6667, 0.3627], ["Ga", 0.8333, 0.1667, 0.3627], ["N", 0.1667, 0.6667, 0.3496], ["N", 0.3333, 1.0, 0.3496], ["N", 0.1667, 0.1667, 0.3496], ["N", 0.3333, 0.5, 0.3496], ["N", 0.5, 0.8333, 0.3496], ["N", 0.5, 0.3333, 0.3496], ["N", 0.6667, 0.6667, 0.3496], ["N", 0.8333, 1.0, 0.3496], ["N", 0.6667, 0.1667, 0.3496], ["N", 0.8333, 0.5, 0.3496], ["N", 0.0, 0.8333, 0.3496], ["N", 1.0, 0.3333, 0.3496], ["H", 0.3333, 1.0, 0.3286], ["H", 0.1667, 0.1667, 0.3286], ["H", 0.3333, 0.5, 0.3286], ["H", 0.5, 0.8333, 0.3286], ["H", 0.6667, 0.6667, 0.3286], ["H", 0.6667, 0.1667, 0.3286], ["H", 0.8333, 0.5, 0.3286], ["H", 0.0, 0.8333, 0.3286], ["H", 1.0, 0.3333, 0.3286], ["Ga", 0.0028, 0.5018, 0.0007], ["Ga", 0.1736, 0.8406, 0.9991], ["Ga", 0.003, 0.0044, 0.007], ["Ga", 0.1696, 0.3406, 0.9999], ["Ga", 0.3343, 0.6714, 0.9995], ["Ga", 0.3416, 0.1692, 0.0005], ["Ga", 0.4975, 0.5024, 0.0013], ["Ga", 0.6691, 0.8325, 0.9997], ["Ga", 0.5009, 0.0008, 0.9989], ["Ga", 0.6642, 0.349, 0.9977], ["Ga", 0.8391, 0.6708, 0.0005], ["Ga", 0.8367, 0.1742, 0.0006], ["N", 0.1674, 0.6705, 0.0129], ["N", 0.3381, 0.0015, 0.0141], ["N", 0.1715, 0.172, 0.0124], ["N", 0.3327, 0.5055, 0.0146], ["N", 0.5035, 0.8367, 0.0134], ["N", 0.5011, 0.3394, 0.0145], ["N", 0.6704, 0.6673, 0.013], ["N", 0.8344, 0.0042, 0.0131], ["N", 0.6666, 0.1757, 0.0101], ["N", 0.8363, 0.5028, 0.013], ["N", 0.004, 0.8378, 0.0137], ["N", 0.002, 0.3358, 0.0145], ["Ga", 0.1673, 0.6671, 0.0529], ["Ga", 0.3342, 0.9997, 0.0534], ["Ga", 0.1697, 0.1698, 0.0537], ["Ga", 0.3333, 0.5013, 0.0537], ["Ga", 0.4997, 0.8334, 0.053], ["Ga", 0.501, 0.3344, 0.0536], ["Ga", 0.6668, 0.6664, 0.0531], ["Ga", 0.8315, 0.0002, 0.0539], ["Ga", 0.6655, 0.1681, 0.052], ["Ga", 0.8333, 0.4993, 0.0531], ["Ga", 0.0009, 0.832, 0.0541], ["Ga", 0.0008, 0.3341, 0.0537], ["N", 0.0, 0.5, 0.0665], ["N", 0.1667, 0.8333, 0.0665], ["N", 0.0, 0.0, 0.0665], ["N", 0.1667, 0.3333, 0.0665], ["N", 0.3333, 0.6667, 0.0665], ["N", 0.3333, 0.1667, 0.0665], ["N", 0.5, 0.5, 0.0665], ["N", 0.6667, 0.8333, 0.0665], ["N", 0.5, 0.0, 0.0665], ["N", 0.6667, 0.3333, 0.0665], ["N", 0.8333, 0.6667, 0.0665], ["N", 0.8333, 0.1667, 0.0665], ["Ga", 0.0, 0.5, 0.1066], ["Ga", 0.1667, 0.8333, 0.1066], ["Ga", 0.0, 0.0, 0.1066], ["Ga", 0.1667, 0.3333, 0.1066], ["Ga", 0.3333, 0.6667, 0.1066], ["Ga", 0.3333, 0.1667, 0.1066], ["Ga", 0.5, 0.5, 0.1066], ["Ga", 0.6667, 0.8333, 0.1066], ["Ga", 0.5, 0.0, 0.1066], ["Ga", 0.6667, 0.3333, 0.1066], ["Ga", 0.8333, 0.6667, 0.1066], ["Ga", 0.8333, 0.1667, 0.1066], ["N", 0.1667, 0.6667, 0.1198], ["N", 0.3333, 1.0, 0.1198], ["N", 0.1667, 0.1667, 0.1198], ["N", 0.3333, 0.5, 0.1198], ["N", 0.5, 0.8333, 0.1198], ["N", 0.5, 0.3333, 0.1198], ["N", 0.6667, 0.6667, 0.1198], ["N", 0.8333, 1.0, 0.1198], ["N", 0.6667, 0.1667, 0.1198], ["N", 0.8333, 0.5, 0.1198], ["N", 0.0, 0.8333, 0.1198], ["N", 1.0, 0.3333, 0.1198], ["Ga", 0.1667, 0.6667, 0.16], ["Ga", 0.3333, 1.0, 0.16], ["Ga", 0.1667, 0.1667, 0.16], ["Ga", 0.3333, 0.5, 0.16], ["Ga", 0.5, 0.8333, 0.16], ["Ga", 0.5, 0.3333, 0.16], ["Ga", 0.6667, 0.6667, 0.16], ["Ga", 0.8333, 1.0, 0.16], ["Ga", 0.6667, 0.1667, 0.16], ["Ga", 0.8333, 0.5, 0.16], ["Ga", 0.0, 0.8333, 0.16], ["Ga", 1.0, 0.3333, 0.16], ["N", 0.0, 0.5, 0.1731], ["N", 0.1667, 0.8333, 0.1731], ["N", 0.0, 0.0, 0.1731], ["N", 0.1667, 0.3333, 0.1731], ["N", 0.3333, 0.6667, 0.1731], ["N", 0.3333, 0.1667, 0.1731], ["N", 0.5, 0.5, 0.1731], ["N", 0.6667, 0.8333, 0.1731], ["N", 0.5, 0.0, 0.1731], ["N", 0.6667, 0.3333, 0.1731], ["N", 0.8333, 0.6667, 0.1731], ["N", 0.8333, 0.1667, 0.1731], ["Ga", 0.0, 0.5, 0.2133], ["Ga", 0.1667, 0.8333, 0.2133], ["Ga", 0.0, 0.0, 0.2133], ["Ga", 0.1667, 0.3333, 0.2133], ["Ga", 0.3333, 0.6667, 0.2133], ["Ga", 0.3333, 0.1667, 0.2133], ["Ga", 0.5, 0.5, 0.2133], ["Ga", 0.6667, 0.8333, 0.2133], ["Ga", 0.5, 0.0, 0.2133], ["Ga", 0.6667, 0.3333, 0.2133], ["Ga", 0.8333, 0.6667, 0.2133], ["Ga", 0.8333, 0.1667, 0.2133], ["N", 0.1667, 0.6667, 0.2264], ["N", 0.3333, 1.0, 0.2264], ["N", 0.1667, 0.1667, 0.2264], ["N", 0.3333, 0.5, 0.2264], ["N", 0.5, 0.8333, 0.2264], ["N", 0.5, 0.3333, 0.2264], ["N", 0.6667, 0.6667, 0.2264], ["N", 0.8333, 1.0, 0.2264], ["N", 0.6667, 0.1667, 0.2264], ["N", 0.8333, 0.5, 0.2264], ["N", 0.0, 0.8333, 0.2264], ["N", 1.0, 0.3333, 0.2264], ["H", 0.3333, 1.0, 0.2474], ["H", 0.1667, 0.1667, 0.2474], ["H", 0.3333, 0.5, 0.2474], ["H", 0.5, 0.8333, 0.2474], ["H", 0.6667, 0.6667, 0.2474], ["H", 0.6667, 0.1667, 0.2474], ["H", 0.8333, 0.5, 0.2474], ["H", 0.0, 0.8333, 0.2474], ["H", 1.0, 0.3333, 0.2474], ["O", 0.4091, 0.8613, 0.6746], ["O", 0.3296, 0.9816, 0.842], ["O", 0.2267, 0.1377, 0.8286], ["Si", 0.954, 0.5681, 0.6761], ["O", 0.7934, 0.351, 0.8717], ["Si", 0.7586, 0.5632, 0.9427], ["N", 0.6944, 0.8412, 0.7832], ["Si", 0.0251, 0.443, 0.8068], ["Si", 0.5634, 0.1492, 0.7282], ["Si", 0.3657, 0.5857, 0.7922], ["Ca", 0.196, 0.0586, 0.6409], ["O", 0.6079, 0.4269, 0.8858], ["N", 0.5824, 0.2417, 0.7578], ["O", 0.0326, 0.8354, 0.9038], ["O", 0.3235, 0.3606, 0.8713], ["O", 0.983, 0.3213, 0.9174], ["O", 0.3869, 0.1727, 0.9655], ["Si", 0.324, 0.5089, 0.9511], ["N", 0.9521, 0.5315, 0.7102], ["Ca", 0.7066, 0.9499, 0.7349], ["Si", 0.4082, 0.831, 0.7071], ["Si", 0.5944, 0.8898, 0.8023], ["Ca", 0.1301, 0.7891, 0.8237], ["Ca", 0.4935, 0.8044, 0.8693], ["O", 0.9304, 0.0037, 0.7208], ["O", 0.4389, 0.1856, 0.6545], ["O", 0.3484, 0.4841, 0.9185], ["Si", 0.6998, 0.8178, 0.9289], ["Ca", 0.4051, 0.2026, 0.8707], ["Ca", 0.8519, 0.332, 0.7496], ["O", 0.2061, 0.3575, 0.6141], ["Si", 0.9312, 0.632, 0.7769], ["O", 0.3817, 0.4644, 0.6558], ["O", 0.0997, 0.466, 0.7426], ["N", 0.8531, 0.0122, 0.6649], ["Si", 0.6627, 0.5966, 0.8901], ["O", 0.8411, 0.953, 0.9181], ["N", 0.3502, 0.6716, 0.9593], ["O", 0.5624, 0.5374, 0.7265], ["O", 0.019, 0.6612, 0.8627], ["O", 0.1802, 0.2741, 0.7549], ["Ca", 0.5702, 0.105, 0.672], ["N", 0.9232, 0.7719, 0.7884], ["N", 0.1663, 0.3709, 0.9614], ["O", 0.2919, 0.1387, 0.908], ["N", 0.6859, 0.65, 0.9233], ["O", 0.029, 0.8949, 0.8508], ["Si", 0.4776, 0.1607, 0.6223], ["Ca", 0.0515, 0.6853, 0.9369], ["O", 0.1353, 0.8481, 0.6161], ["O", 0.8162, 0.6032, 0.6127], ["Si", 0.4573, 0.6003, 0.7259], ["O", 0.1857, 0.8553, 0.9625], ["N", 0.5836, 0.0243, 0.7879], ["Si", 0.2239, 0.424, 0.7431], ["N", 0.8289, 0.5071, 0.9182], ["O", 0.0014, 0.0236, 0.6166], ["O", 0.3438, 0.1651, 0.6081], ["Ca", 0.5422, 0.4398, 0.7721], ["O", 0.4277, 0.5038, 0.8089], ["Si", 0.3523, 0.4994, 0.6248], ["Si", 0.5029, 0.8206, 0.9493], ["Ca", 0.2221, 0.3546, 0.8327], ["N", 0.9601, 0.0204, 0.8073], ["Ca", 0.8045, 0.4981, 0.8402], ["N", 0.7262, 0.8632, 0.6169], ["N", 0.5596, 0.8406, 0.9156], ["O", 0.4433, 0.4831, 0.965], ["O", 0.5034, 0.9642, 0.9604], ["O", 0.305, 0.4633, 0.7129], ["O", 0.2562, 0.9823, 0.7899], ["Ca", 0.3485, 0.0143, 0.9363], ["O", 0.7157, 0.1575, 0.7213], ["O", 0.0003, 0.4836, 0.9624], ["Si", 0.973, 0.7686, 0.8749], ["Ca", 0.7178, 0.476, 0.7138], ["Si", 0.5623, 0.1613, 0.7874], ["Ca", 0.0943, 0.0519, 0.7581], ["Ca", 0.9169, 0.7912, 0.636], ["O", 0.0274, 0.4985, 0.6567], ["N", 0.1397, 0.1531, 0.6803], ["O", 0.197, 0.5134, 0.8004], ["O", 0.7926, 0.5161, 0.7612], ["O", 0.0763, 0.6888, 0.7565], ["N", 0.5116, 0.762, 0.7152], ["Si", 0.7196, 0.3683, 0.8992], ["Ca", 0.0655, 0.0692, 0.9037], ["O", 0.9227, 0.2999, 0.7904], ["N", 0.3357, 0.6427, 0.6186], ["N", 0.9736, 0.5636, 0.8047], ["N", 0.8664, 0.1812, 0.6193], ["O", 0.6083, 0.2179, 0.912], ["Si", 0.3359, 0.0801, 0.8168], ["Ca", 0.3359, 0.858, 0.7647], ["O", 0.8745, 0.204, 0.9633], ["O", 0.2475, 0.7156, 0.7187], ["O", 0.5456, 0.2474, 0.7051], ["O", 0.0314, 0.7335, 0.6687], ["Ca", 0.3678, 0.3077, 0.6881], ["N", 0.3724, 0.5602, 0.7584], ["Si", 0.093, 0.604, 0.7292], ["O", 0.7857, 0.4925, 0.6679], ["Ca", 0.8502, 0.1454, 0.828], ["O", 0.4261, 0.7532, 0.8], ["N", 0.4445, 0.9766, 0.7258], ["O", 0.0202, 0.3841, 0.838], ["Ca", 0.0715, 0.3065, 0.652], ["O", 0.7986, 0.6811, 0.8696], ["O", 0.0246, 0.1324, 0.8576], ["Ca", 0.7407, 0.1037, 0.9253], ["Si", 0.3652, 0.5062, 0.8853], ["Si", 0.846, 0.864, 0.7939], ["O", 0.5352, 0.6158, 0.8775], ["Si", 0.8526, 0.0234, 0.6289], ["Ca", 0.6123, 0.4708, 0.638], ["Si", 0.0083, 0.3478, 0.9501], ["N", 0.6289, 0.3038, 0.6137], ["O", 0.6567, 0.4329, 0.9632], ["O", 0.8739, 0.6837, 0.9629], ["Ca", 0.2161, 0.7421, 0.6431], ["Ca", 0.0344, 0.4651, 0.8805], ["Ca", 0.853, 0.4047, 0.6249], ["Si", 0.0536, 0.0402, 0.8359], ["N", 0.6544, 0.8296, 0.9621], ["Ca", 0.4489, 0.3284, 0.9345], ["O", 0.4885, 0.5124, 0.6086], ["Ca", 0.5315, 0.8309, 0.6384], ["Si", 0.9751, 0.0514, 0.6889], ["N", 0.499, 0.2226, 0.812], ["O", 0.2858, 0.5846, 0.8739], ["O", 0.6409, 0.924, 0.8344], ["N", 0.4781, 0.006, 0.6198]]}, "structure_after_r2scan": {"lattice_angstrom": [[9.567, 5.524, 0.0], [-9.567, 5.524, 0.0], [0.0, 0.0, 48.711]], "sites_fractional": [["Ga", 0.0048, 0.5042, 0.5667], ["Ga", 0.1633, 0.8428, 0.5787], ["Ga", 0.9966, 0.0031, 0.577], ["Ga", 0.1705, 0.3357, 0.5757], ["Ga", 0.3367, 0.6659, 0.5796], ["Ga", 0.3326, 0.167, 0.5721], ["Ga", 0.4993, 0.5025, 0.5716], ["Ga", 0.6757, 0.8373, 0.579], ["Ga", 0.4979, 0.9971, 0.5804], ["Ga", 0.6544, 0.3229, 0.5758], ["Ga", 0.8265, 0.6563, 0.5764], ["Ga", 0.8329, 0.1676, 0.579], ["N", 0.171, 0.6754, 0.5646], ["N", 0.3323, 0.9969, 0.5626], ["N", 0.1632, 0.1663, 0.5627], ["N", 0.3302, 0.5023, 0.5613], ["N", 0.5022, 0.8329, 0.5653], ["N", 0.4987, 0.3351, 0.5605], ["N", 0.6694, 0.6697, 0.5623], ["N", 0.8356, 0.0057, 0.5627], ["N", 0.6651, 0.1613, 0.5634], ["N", 0.8297, 0.4915, 0.5622], ["N", 0.9928, 0.8321, 0.5641], ["N", 0.0024, 0.3345, 0.563], ["Ga", 0.1717, 0.672, 0.5228], ["Ga", 0.3343, 0.9986, 0.5231], ["Ga", 0.1653, 0.166, 0.5226], ["Ga", 0.3324, 0.501, 0.5222], ["Ga", 0.5013, 0.8344, 0.5247], ["Ga", 0.5003, 0.3336, 0.5215], ["Ga", 0.6679, 0.6691, 0.5228], ["Ga", 0.8332, 0.0004, 0.5233], ["Ga", 0.666, 0.1643, 0.5238], ["Ga", 0.83, 0.4987, 0.5218], ["Ga", 0.9992, 0.8338, 0.5237], ["Ga", 0.9994, 0.3298, 0.5223], ["N", 0.0, 0.5, 0.5095], ["N", 0.1667, 0.8333, 0.5095], ["N", 0.0, 0.0, 0.5095], ["N", 0.1667, 0.3333, 0.5095], ["N", 0.3333, 0.6667, 0.5095], ["N", 0.3333, 0.1667, 0.5095], ["N", 0.5, 0.5, 0.5095], ["N", 0.6667, 0.8333, 0.5095], ["N", 0.5, 0.0, 0.5095], ["N", 0.6667, 0.3333, 0.5095], ["N", 0.8333, 0.6667, 0.5095], ["N", 0.8333, 0.1667, 0.5095], ["Ga", 0.0, 0.5, 0.4694], ["Ga", 0.1667, 0.8333, 0.4694], ["Ga", 0.0, 0.0, 0.4694], ["Ga", 0.1667, 0.3333, 0.4694], ["Ga", 0.3333, 0.6667, 0.4694], ["Ga", 0.3333, 0.1667, 0.4694], ["Ga", 0.5, 0.5, 0.4694], ["Ga", 0.6667, 0.8333, 0.4694], ["Ga", 0.5, 0.0, 0.4694], ["Ga", 0.6667, 0.3333, 0.4694], ["Ga", 0.8333, 0.6667, 0.4694], ["Ga", 0.8333, 0.1667, 0.4694], ["N", 0.1667, 0.6667, 0.4562], ["N", 0.3333, 1.0, 0.4562], ["N", 0.1667, 0.1667, 0.4562], ["N", 0.3333, 0.5, 0.4562], ["N", 0.5, 0.8333, 0.4562], ["N", 0.5, 0.3333, 0.4562], ["N", 0.6667, 0.6667, 0.4562], ["N", 0.8333, 1.0, 0.4562], ["N", 0.6667, 0.1667, 0.4562], ["N", 0.8333, 0.5, 0.4562], ["N", 0.0, 0.8333, 0.4562], ["N", 1.0, 0.3333, 0.4562], ["Ga", 0.1667, 0.6667, 0.416], ["Ga", 0.3333, 1.0, 0.416], ["Ga", 0.1667, 0.1667, 0.416], ["Ga", 0.3333, 0.5, 0.416], ["Ga", 0.5, 0.8333, 0.416], ["Ga", 0.5, 0.3333, 0.416], ["Ga", 0.6667, 0.6667, 0.416], ["Ga", 0.8333, 1.0, 0.416], ["Ga", 0.6667, 0.1667, 0.416], ["Ga", 0.8333, 0.5, 0.416], ["Ga", 0.0, 0.8333, 0.416], ["Ga", 1.0, 0.3333, 0.416], ["N", 0.0, 0.5, 0.4029], ["N", 0.1667, 0.8333, 0.4029], ["N", 0.0, 0.0, 0.4029], ["N", 0.1667, 0.3333, 0.4029], ["N", 0.3333, 0.6667, 0.4029], ["N", 0.3333, 0.1667, 0.4029], ["N", 0.5, 0.5, 0.4029], ["N", 0.6667, 0.8333, 0.4029], ["N", 0.5, 0.0, 0.4029], ["N", 0.6667, 0.3333, 0.4029], ["N", 0.8333, 0.6667, 0.4029], ["N", 0.8333, 0.1667, 0.4029], ["Ga", 0.0, 0.5, 0.3627], ["Ga", 0.1667, 0.8333, 0.3627], ["Ga", 0.0, 0.0, 0.3627], ["Ga", 0.1667, 0.3333, 0.3627], ["Ga", 0.3333, 0.6667, 0.3627], ["Ga", 0.3333, 0.1667, 0.3627], ["Ga", 0.5, 0.5, 0.3627], ["Ga", 0.6667, 0.8333, 0.3627], ["Ga", 0.5, 0.0, 0.3627], ["Ga", 0.6667, 0.3333, 0.3627], ["Ga", 0.8333, 0.6667, 0.3627], ["Ga", 0.8333, 0.1667, 0.3627], ["N", 0.1667, 0.6667, 0.3496], ["N", 0.3333, 1.0, 0.3496], ["N", 0.1667, 0.1667, 0.3496], ["N", 0.3333, 0.5, 0.3496], ["N", 0.5, 0.8333, 0.3496], ["N", 0.5, 0.3333, 0.3496], ["N", 0.6667, 0.6667, 0.3496], ["N", 0.8333, 1.0, 0.3496], ["N", 0.6667, 0.1667, 0.3496], ["N", 0.8333, 0.5, 0.3496], ["N", 0.0, 0.8333, 0.3496], ["N", 1.0, 0.3333, 0.3496], ["H", 0.3333, 1.0, 0.3286], ["H", 0.1667, 0.1667, 0.3286], ["H", 0.3333, 0.5, 0.3286], ["H", 0.5, 0.8333, 0.3286], ["H", 0.6667, 0.6667, 0.3286], ["H", 0.6667, 0.1667, 0.3286], ["H", 0.8333, 0.5, 0.3286], ["H", 0.0, 0.8333, 0.3286], ["H", 1.0, 0.3333, 0.3286], ["Ga", 0.0006, 0.4974, 0.0008], ["Ga", 0.1717, 0.8372, 0.9985], ["Ga", 0.0016, 0.002, 0.0067], ["Ga", 0.1688, 0.3381, 0.9997], ["Ga", 0.3325, 0.6678, 0.999], ["Ga", 0.3399, 0.1657, 0.0003], ["Ga", 0.4962, 0.4991, 0.0005], ["Ga", 0.6676, 0.8291, 0.9992], ["Ga", 0.5, 0.9972, 0.9988], ["Ga", 0.6632, 0.3466, 0.9977], ["Ga", 0.8379, 0.6679, 1.0], ["Ga", 0.8352, 0.1703, 0.0009], ["N", 0.166, 0.6671, 0.0126], ["N", 0.3368, 0.9979, 0.0138], ["N", 0.1704, 0.1697, 0.0124], ["N", 0.3322, 0.5031, 0.0142], ["N", 0.502, 0.8331, 0.0132], ["N", 0.4996, 0.3367, 0.0142], ["N", 0.669, 0.6641, 0.0127], ["N", 0.8324, 0.0004, 0.0132], ["N", 0.6654, 0.1729, 0.0102], ["N", 0.8353, 0.5005, 0.013], ["N", 0.0028, 0.8353, 0.0133], ["N", 0.0014, 0.3327, 0.0146], ["Ga", 0.1672, 0.6668, 0.0527], ["Ga", 0.334, 0.9992, 0.0532], ["Ga", 0.1695, 0.1695, 0.0536], ["Ga", 0.3334, 0.5011, 0.0534], ["Ga", 0.4994, 0.8329, 0.0529], ["Ga", 0.5006, 0.3343, 0.0534], ["Ga", 0.6665, 0.6659, 0.0529], ["Ga", 0.8312, 0.9997, 0.0539], ["Ga", 0.6652, 0.1679, 0.0521], ["Ga", 0.8332, 0.4993, 0.053], ["Ga", 0.0007, 0.8316, 0.0538], ["Ga", 0.0008, 0.3339, 0.0538], ["N", 0.0, 0.5, 0.0665], ["N", 0.1667, 0.8333, 0.0665], ["N", 0.0, 0.0, 0.0665], ["N", 0.1667, 0.3333, 0.0665], ["N", 0.3333, 0.6667, 0.0665], ["N", 0.3333, 0.1667, 0.0665], ["N", 0.5, 0.5, 0.0665], ["N", 0.6667, 0.8333, 0.0665], ["N", 0.5, 0.0, 0.0665], ["N", 0.6667, 0.3333, 0.0665], ["N", 0.8333, 0.6667, 0.0665], ["N", 0.8333, 0.1667, 0.0665], ["Ga", 0.0, 0.5, 0.1066], ["Ga", 0.1667, 0.8333, 0.1066], ["Ga", 0.0, 0.0, 0.1066], ["Ga", 0.1667, 0.3333, 0.1066], ["Ga", 0.3333, 0.6667, 0.1066], ["Ga", 0.3333, 0.1667, 0.1066], ["Ga", 0.5, 0.5, 0.1066], ["Ga", 0.6667, 0.8333, 0.1066], ["Ga", 0.5, 0.0, 0.1066], ["Ga", 0.6667, 0.3333, 0.1066], ["Ga", 0.8333, 0.6667, 0.1066], ["Ga", 0.8333, 0.1667, 0.1066], ["N", 0.1667, 0.6667, 0.1198], ["N", 0.3333, 1.0, 0.1198], ["N", 0.1667, 0.1667, 0.1198], ["N", 0.3333, 0.5, 0.1198], ["N", 0.5, 0.8333, 0.1198], ["N", 0.5, 0.3333, 0.1198], ["N", 0.6667, 0.6667, 0.1198], ["N", 0.8333, 1.0, 0.1198], ["N", 0.6667, 0.1667, 0.1198], ["N", 0.8333, 0.5, 0.1198], ["N", 0.0, 0.8333, 0.1198], ["N", 1.0, 0.3333, 0.1198], ["Ga", 0.1667, 0.6667, 0.16], ["Ga", 0.3333, 1.0, 0.16], ["Ga", 0.1667, 0.1667, 0.16], ["Ga", 0.3333, 0.5, 0.16], ["Ga", 0.5, 0.8333, 0.16], ["Ga", 0.5, 0.3333, 0.16], ["Ga", 0.6667, 0.6667, 0.16], ["Ga", 0.8333, 1.0, 0.16], ["Ga", 0.6667, 0.1667, 0.16], ["Ga", 0.8333, 0.5, 0.16], ["Ga", 0.0, 0.8333, 0.16], ["Ga", 1.0, 0.3333, 0.16], ["N", 0.0, 0.5, 0.1731], ["N", 0.1667, 0.8333, 0.1731], ["N", 0.0, 0.0, 0.1731], ["N", 0.1667, 0.3333, 0.1731], ["N", 0.3333, 0.6667, 0.1731], ["N", 0.3333, 0.1667, 0.1731], ["N", 0.5, 0.5, 0.1731], ["N", 0.6667, 0.8333, 0.1731], ["N", 0.5, 0.0, 0.1731], ["N", 0.6667, 0.3333, 0.1731], ["N", 0.8333, 0.6667, 0.1731], ["N", 0.8333, 0.1667, 0.1731], ["Ga", 0.0, 0.5, 0.2133], ["Ga", 0.1667, 0.8333, 0.2133], ["Ga", 0.0, 0.0, 0.2133], ["Ga", 0.1667, 0.3333, 0.2133], ["Ga", 0.3333, 0.6667, 0.2133], ["Ga", 0.3333, 0.1667, 0.2133], ["Ga", 0.5, 0.5, 0.2133], ["Ga", 0.6667, 0.8333, 0.2133], ["Ga", 0.5, 0.0, 0.2133], ["Ga", 0.6667, 0.3333, 0.2133], ["Ga", 0.8333, 0.6667, 0.2133], ["Ga", 0.8333, 0.1667, 0.2133], ["N", 0.1667, 0.6667, 0.2264], ["N", 0.3333, 1.0, 0.2264], ["N", 0.1667, 0.1667, 0.2264], ["N", 0.3333, 0.5, 0.2264], ["N", 0.5, 0.8333, 0.2264], ["N", 0.5, 0.3333, 0.2264], ["N", 0.6667, 0.6667, 0.2264], ["N", 0.8333, 1.0, 0.2264], ["N", 0.6667, 0.1667, 0.2264], ["N", 0.8333, 0.5, 0.2264], ["N", 0.0, 0.8333, 0.2264], ["N", 1.0, 0.3333, 0.2264], ["H", 0.3333, 1.0, 0.2474], ["H", 0.1667, 0.1667, 0.2474], ["H", 0.3333, 0.5, 0.2474], ["H", 0.5, 0.8333, 0.2474], ["H", 0.6667, 0.6667, 0.2474], ["H", 0.6667, 0.1667, 0.2474], ["H", 0.8333, 0.5, 0.2474], ["H", 0.0, 0.8333, 0.2474], ["H", 1.0, 0.3333, 0.2474], ["O", 0.3955, 0.8539, 0.6753], ["O", 0.3407, 0.8998, 0.8527], ["O", 0.2545, 0.0781, 0.8338], ["Si", 0.9525, 0.5666, 0.6756], ["O", 0.7873, 0.3315, 0.8727], ["Si", 0.7546, 0.5563, 0.9424], ["N", 0.7201, 0.8255, 0.7861], ["Si", 0.0266, 0.3801, 0.8058], ["Si", 0.5448, 0.1432, 0.7329], ["Si", 0.369, 0.5571, 0.7932], ["Ca", 0.1903, 0.0615, 0.6412], ["O", 0.6076, 0.4179, 0.8852], ["N", 0.5564, 0.2009, 0.766], ["O", 0.0363, 0.8058, 0.9017], ["O", 0.3269, 0.3524, 0.8705], ["O", 0.9735, 0.3078, 0.9179], ["O", 0.3783, 0.1647, 0.9651], ["Si", 0.3205, 0.5035, 0.9501], ["N", 0.9531, 0.5348, 0.7095], ["Ca", 0.6821, 0.9553, 0.7371], ["Si", 0.3991, 0.8242, 0.7076], ["Si", 0.6058, 0.8582, 0.8036], ["Ca", 0.1548, 0.7064, 0.8285], ["Ca", 0.4811, 0.8056, 0.8681], ["O", 0.9063, 0.0336, 0.7207], ["O", 0.4384, 0.183, 0.656], ["O", 0.3429, 0.4801, 0.9171], ["Si", 0.6943, 0.808, 0.9281], ["Ca", 0.4188, 0.1969, 0.873], ["Ca", 0.8503, 0.3104, 0.7534], ["O", 0.2057, 0.357, 0.6135], ["Si", 0.9138, 0.5748, 0.7797], ["O", 0.3752, 0.4574, 0.6557], ["O", 0.094, 0.4495, 0.741], ["N", 0.8371, 0.022, 0.6642], ["Si", 0.6619, 0.5879, 0.8891], ["O", 0.8369, 0.9416, 0.9171], ["N", 0.3456, 0.6659, 0.9587], ["O", 0.5739, 0.5489, 0.7296], ["O", 0.0024, 0.6047, 0.8635], ["O", 0.2111, 0.2854, 0.7531], ["Ca", 0.5545, 0.0985, 0.6772], ["N", 0.8658, 0.6683, 0.7994], ["N", 0.1644, 0.3637, 0.9607], ["O", 0.2894, 0.1266, 0.908], ["N", 0.6832, 0.642, 0.9223], ["O", 0.0446, 0.835, 0.8477], ["Si", 0.476, 0.1571, 0.6235], ["Ca", 0.0496, 0.6681, 0.937], ["O", 0.1322, 0.8513, 0.6156], ["O", 0.811, 0.602, 0.6126], ["Si", 0.4661, 0.6072, 0.7274], ["O", 0.1801, 0.8465, 0.9618], ["N", 0.5873, 0.9775, 0.7842], ["Si", 0.2321, 0.4299, 0.7422], ["N", 0.8234, 0.4972, 0.9185], ["O", 0.996, 0.0243, 0.6169], ["O", 0.3425, 0.1636, 0.6092], ["Ca", 0.5475, 0.4147, 0.7693], ["O", 0.424, 0.456, 0.8041], ["Si", 0.3504, 0.4984, 0.6249], ["Si", 0.5, 0.8145, 0.949], ["Ca", 0.2308, 0.3038, 0.8311], ["N", 0.9945, 0.967, 0.8049], ["Ca", 0.7907, 0.4663, 0.8382], ["N", 0.7213, 0.8654, 0.6166], ["N", 0.5555, 0.8337, 0.9154], ["O", 0.4409, 0.4797, 0.9641], ["O", 0.5025, 0.9589, 0.9604], ["O", 0.3177, 0.4737, 0.7128], ["O", 0.2793, 0.9003, 0.801], ["Ca", 0.3477, 0.0056, 0.9362], ["O", 0.7021, 0.173, 0.7224], ["O", 0.9938, 0.4704, 0.9627], ["Si", 0.9714, 0.7259, 0.8739], ["Ca", 0.7186, 0.4705, 0.7131], ["Si", 0.5563, 0.107, 0.7922], ["Ca", 0.0316, 0.0887, 0.7603], ["Ca", 0.9141, 0.7918, 0.6349], ["O", 0.0271, 0.4993, 0.656], ["N", 0.1234, 0.1546, 0.68], ["O", 0.2019, 0.4851, 0.8031], ["O", 0.7858, 0.478, 0.7589], ["O", 0.0621, 0.6565, 0.7601], ["N", 0.5104, 0.7637, 0.7152], ["Si", 0.7172, 0.3584, 0.8995], ["Ca", 0.061, 0.0293, 0.9031], ["O", 0.9597, 0.2385, 0.7865], ["N", 0.3345, 0.6422, 0.6187], ["N", 0.9468, 0.4743, 0.8022], ["N", 0.8664, 0.1853, 0.6176], ["O", 0.5999, 0.2093, 0.9124], ["Si", 0.3556, 0.0018, 0.8272], ["Ca", 0.3415, 0.8187, 0.7653], ["O", 0.8723, 0.1918, 0.9637], ["O", 0.2415, 0.7095, 0.721], ["O", 0.5158, 0.2476, 0.7133], ["O", 0.0234, 0.7307, 0.6675], ["Ca", 0.3524, 0.3024, 0.6898], ["N", 0.3681, 0.5734, 0.7588], ["Si", 0.0852, 0.5926, 0.7303], ["O", 0.7823, 0.4826, 0.6678], ["Ca", 0.8706, 0.084, 0.8279], ["O", 0.4419, 0.7163, 0.8062], ["N", 0.4439, 0.97, 0.7265], ["O", 0.0198, 0.3186, 0.8367], ["Ca", 0.0682, 0.3081, 0.6505], ["O", 0.8002, 0.6646, 0.8688], ["O", 0.04, 0.0754, 0.8553], ["Ca", 0.7356, 0.0937, 0.9256], ["Si", 0.3647, 0.5004, 0.8837], ["Si", 0.853, 0.8098, 0.7971], ["O", 0.5351, 0.6083, 0.8763], ["Si", 0.8461, 0.027, 0.6281], ["Ca", 0.6077, 0.4671, 0.6381], ["Si", 0.0038, 0.3359, 0.9503], ["N", 0.6241, 0.3011, 0.6138], ["O", 0.6516, 0.4272, 0.9632], ["O", 0.8715, 0.6769, 0.9624], ["Ca", 0.2117, 0.7423, 0.6424], ["Ca", 0.0251, 0.4199, 0.8783], ["Ca", 0.8465, 0.3972, 0.6253], ["Si", 0.0798, 0.9848, 0.835], ["N", 0.6511, 0.8222, 0.9615], ["Ca", 0.4422, 0.3205, 0.9344], ["O", 0.4872, 0.5122, 0.6088], ["Ca", 0.5292, 0.8348, 0.6392], ["Si", 0.9571, 0.0641, 0.6885], ["N", 0.5173, 0.1428, 0.8231], ["O", 0.2809, 0.5724, 0.8712], ["O", 0.6523, 0.9066, 0.8352], ["N", 0.4736, 0.002, 0.6198]]}, "definitions": "The barrier for holes is the channel's valence edge less the insulator's, and that for electrons is the insulator's conduction edge less the channel's. By our own rule, the glass's valence edge passes over one filled level for every 20 anions, which in oxides usually puts it 0.2 to 0.7 eV under the highest, and with nitrogen can put it further. Its conduction edge passes over up to as many empty levels that are spread over fewer than ten atoms.", "run_times": ["r²SCAN and HSE06 on the channel's crystal (4 atoms): 11 s on 16 vCPUs (Intel Xeon).", "melt, quench and vibrations of the glass with PET-MAD, 6 runs (120 atoms): 1,123 to 2,894 s each on 4 vCPUs (AMD EPYC, Intel Xeon).", "r²SCAN relaxation of the glass in the DFT code, 6 runs (120 atoms): 176 to 477 s each on 16 vCPUs (Intel Xeon).", "levels of the glass in the DFT code, once with HSE06 and twice with dielectric-dependent PBE0, 6 runs (120 atoms): 323 to 515 s each on 16 vCPUs (Intel Xeon).", "melt and quench of the insulator on the channel with PET-MAD, 10 runs (300 atoms): 971 to 1,404 s each on 16 vCPUs (AMD EPYC, Intel Xeon).", "r²SCAN relaxation of the stack in the DFT code, 10 runs (390 atoms): 422 to 1,479 s each on 16 vCPUs (Intel Xeon)."]}